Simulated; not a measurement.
{"fragment": "Si3H8", "formula": "Si3H8", "face": "HfSi(210)", "about": "Part of a network of reactions for the thermal atomic layer deposition of HfSi on itself. The slab was cut from the crystal at rev-vdW-DF2's lattice (a = 6.878, b = 3.778, c = 5.234 Å), and is 6.0 Å thick, with its lowest 42% of atoms held and Si outermost. In rev-vdW-DF2 it had the lowest surface energy of 39 endings of 9 low-index faces that aren't polar, each in its smallest cell, at chemical potentials midway between those of the film's equilibria with its two neighbouring solids. In rev-vdW-DF2's tests of this slab with Cl, CO and an adatom, a finer k-mesh than the energies' moved an energy of adsorption by up to 0.004 eV (0.2%), a wider cell (where the site was the same) by 0.009 eV (0.5%), and more held layers by 0.07 eV (4.1%), where the percentages are of those energies' mean size.", "method": "Plane-wave PAW DFT. rev-vdW-DF2 made the structures and vibrations, from starts that learned potentials proposed, and r²SCAN+rVV10, optB88-vdW and RPBE are single points on those structures. optB88-vdW is close kin to rev-vdW-DF2, so their agreement shows little, and RPBE has no dispersion, so it binds large fragments too weakly. A star marks what is adsorbed. Each fragment is alone in its cell on a clean face, where a film that grows is crowded and rough. Energies are electronic, with no zero-point energy unless they say so. The slab is Hf24Si24, with its lowest 20 atoms held, in a cell of 1.07 nm² by 22.5 Å, with a dipole correction. Its k-mesh is 2×2 shifted for structures and 3×3 for energies, which are extrapolated from a Gaussian smearing of 0.2 eV. Each energy had a search for lower electronic states. rev-vdW-DF2's also tested for a magnet, and the other methods have spin only where it found one. Free molecules and solids were relaxed in rev-vdW-DF2 too, in cells and meshes of their own, and each method has one cutoff for them and the slab. Atoms count as bonded within 1.22 times the sum of their covalent radii plus 0.1 Å, and hollows of different stacking aren't told apart. Wavenumbers are with the slab held still, so by the reduced mass the stretch of a bond to one of its atoms is too low, by up to about half where that atom is much the lighter.", "search": "The learned potential PET-MAD relaxed 112 starts, which were made by bringing the free molecule down onto the face, and as that could put its centre on the slab, 48 more that were docked. It then tried 64 changes to the lowest. Another learned potential relaxed 144 more starts. DFT relaxed 2 of the proposed structures.", "known_errors": ["Against 9 binding energies of H, O and small molecules on Ru, Rh and Ir, derived from measurements, the mean absolute error was 0.33 eV (29% of the mean size) in rev-vdW-DF2, 0.49 (43%) in r²SCAN+rVV10, 0.33 (29%) in optB88-vdW and 0.29 (25%) in RPBE. In rev-vdW-DF2, all of them were too strong. RPBE's error is mostly that of NH₃ and two alkanes, which it binds too weakly or not at all. In rev-vdW-DF2, 7 differences between them of over 0.2 eV (0.61 on average) were 25% off, and 100% had the right sign. So rev-vdW-DF2 missed our pass mark (0.2 eV and 25%, with differences under 50% off and 85% right in sign). Trends between faces are barely tested. No measured case had a halogen, a precursor or a large ligand, or was on Mo or a compound.", "A random 75 early fragments were searched again, about three times as hard and from another seed. In rev-vdW-DF2 that found a state over 0.1 eV lower (3% of a mean formation energy) in 6 of them, by at most 0.8 eV. The larger ones among them had had about 50 to 65 starts on PET-MAD, where later ones have 112."], "first_starts_that_became_something_else_on_PET-MAD": {"SiH3SiHSiH3* + H*": 5, "SiH3SiH2* + SiH3*": 4, "SiH3SiH2SiH2* + H*": 1}, "adsorption_energy_eV": {"reaction": "Si3H8(g) → Si3H8*", "rev-vdW-DF2": -2.54, "r²SCAN+rVV10": -2.62, "optB88-vdW": -2.26, "RPBE": -0.99, "range": "1.63 eV, 78% of their mean size (0.36 eV without RPBE)", "signs": "agree"}, "formation_energy_eV": {"reaction": "3 SiH4(g) → Si3H8* + 2 H2(g)", "rev-vdW-DF2": -2.38, "r²SCAN+rVV10": -2.43, "optB88-vdW": -2.06, "RPBE": -0.79, "range": "1.64 eV, 86% of their mean size (0.37 eV without RPBE)", "signs": "agree"}, "desorption": {"about": "Whole, by detailed balance with an ideal gas, assuming that every collision sticks with no barrier, on 15 sites a nm². It may react sooner. The adsorbate's atoms vibrate harmonically on a rigid slab, with imaginary modes and those under 50 cm⁻¹ raised to that, which understates the entropy of what is loosely bound.", "°C": [200, 300, 400], "rev-vdW-DF2_zero_point_change_on_adsorbing_eV": -0.01, "free_energy_of_adsorption_at_10_Pa_eV": {"rev-vdW-DF2": [-1.07, -0.75, -0.44], "r²SCAN+rVV10": [-1.14, -0.83, -0.52], "optB88-vdW": [-0.78, -0.47, -0.16], "RPBE": [0.48, 0.8, 1.11]}, "log10_rate_constant_per_s": {"rev-vdW-DF2": [-7.5, -2.7, 0.6], "r²SCAN+rVV10": [-8.3, -3.4, 0.0], "optB88-vdW": [-4.4, -0.2, 2.7], "RPBE": [9.1, 10.9, 12.2], "range": [17.4, 14.3, 12.2], "range_without_RPBE": [3.9, 3.2, 2.7]}}, "in_rev-vdW-DF2": {"bonded": "Si to 2 Hf and 1 Si (×2); H to 1 Hf (×4); Si to 2 Hf", "bonds_to_the_slab_Å": {"Si1–Hf(s)": [2.81, 2.85], "Si1–Si(s)": [2.92], "H4–Hf(s)": [2.0], "Si5–Hf(s)": [2.74, 3.0], "Si5–Si(s)": [2.76], "H7–Hf(s)": [2.08], "Si8–Hf(s)": [2.76, 2.86], "H9–Hf(s)": [1.99], "H10–Hf(s)": [2.0]}, "own_bonds_Å": {"Si1–H2": 1.5, "Si1–H3": 1.5, "Si1–H4": 1.62, "Si1–Si5": 2.84, "Si5–H6": 1.51, "Si5–H7": 1.61, "Si5–Si8": 2.44, "Si8–H9": 1.65, "Si8–H10": 1.65, "Si8–H11": 1.5}, "bader_charge_e": -1.35, "bader_charges_e": {"Si1": 1.52, "Si5": 0.88, "Si8": 1.33}, "work_function_eV": {"clean": 4.4, "with_it": 4.74}, "d_band_centre_of_the_bonded_atoms_when_clean_eV": 1.41, "largest_move_of_a_slab_atom_Å": 0.28, "wavenumbers_cm-1": "82 118 152 163 201 219 236 249 328 400 407 471 481 524 578 591 628 660 678 813 899 1138 1229 1267 1297 1396 1436 1508 1542 2007 2072 2087 2094", "poses_and_their_eV_above_it_on_the_structures_mesh": [["Si to 2 Hf and 1 Si (×2); H to 1 Hf (×4); Si to 2 Hf", 0.0], ["Si to 2 Hf and 1 Si (×2); H to 1 Hf (×4)", 0.15]], "structure_Å": "Si1 0.00 0.00 1.70; H2 0.15 -1.13 2.68; H3 -0.34 1.22 2.51; H4 1.59 0.30 1.59; Si5 -2.59 -1.14 1.50; H6 -2.23 -0.85 2.94; H7 -2.38 -2.74 1.59; Si8 -4.99 -0.68 1.62; H9 -6.41 -1.41 1.23; H10 -4.69 0.94 1.61; H11 -5.40 -0.62 3.06; Hf(s) -1.33 -0.24 -0.76; Hf(s) 1.96 0.04 -0.36; Si(s) 0.41 -2.28 -0.08; Si(s) -3.77 -1.48 -0.97; Hf(s) -1.97 -3.44 -0.32; Hf(s) -6.42 -1.35 -0.76; Hf(s) -4.30 1.13 -0.34"}, "run_times": ["a search for a fragment's poses with the learned potential PET-MAD (59 atoms): 627 s on 16 vCPUs (AMD EPYC).", "relaxations with a learned potential, and not DFT (59 atoms): 24 s on one shared H100.", "rev-vdW-DF2 relaxation of a slab, 3 runs (48 to 59 atoms): 52 to 143 s each on 16 vCPUs (AMD EPYC, Intel Xeon).", "rev-vdW-DF2 single point on a slab, with a search for lower electronic states, 3 runs (48 to 59 atoms): 25 to 269 s each on 16 vCPUs (AMD EPYC, Intel Xeon).", "r²SCAN+rVV10 single point on a slab, with a search for lower electronic states, 2 runs (48 to 59 atoms): 90 to 92 s each on 16 vCPUs (AMD EPYC).", "optB88-vdW single point on a slab, with a search for lower electronic states, 2 runs (48 to 59 atoms): 50 to 73 s each on 16 vCPUs (AMD EPYC).", "RPBE single point on a slab, with a search for lower electronic states, 2 runs (48 to 59 atoms): 24 to 53 s each on 16 vCPUs (AMD EPYC, Intel Xeon).", "rev-vdW-DF2 force constants of an adsorbate by finite differences in the DFT code, 2 runs (59 atoms): 255 to 1,091 s each on 16 vCPUs (AMD EPYC, Intel Xeon)."]}